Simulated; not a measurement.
{"formula": "BaRuO5", "space_group": "R-3c", "property": "point defect", "of": {"defect": "O vacancy", "site": ["O", "36f", 0.0843, 0.2016, 0.9173]}, "method": {"name": "r²SCAN supercell at one k-point, searched from several starting structures in PBEsol, corrected for its size, and set against HSE06's band edges", "program": "VASP 6.6.1, with our DFT code for the band edges and the permittivity, and pydefect 0.10.1 for the correction", "known_error": "Seven anion vacancies' levels were 0.6 eV from measured ones on average; formation energies were 0.5 eV off for Schottky and Frenkel pairs, nearly all in halides, and a like calculation of neutral oxygen vacancies was 0.8 eV off."}, "notes": ["Charges from +2 to −2 were calculated, in a supercell of 84 atoms whose images lie 9.6 Å apart. There, at one mean-value k-point, away from Γ, VASP relaxed eleven defect structures with PBEsol, and then, with r²SCAN, the best at each charge that the defect held. A relaxation stops, often at its first step in the second functional, once it is predicted to gain under 4 meV more in the first or 8 meV in the second, and that gain is counted. One that runs out of steps may have up to 50 meV left. The size correction (after Kumagai and Oba) uses a static permittivity of 7.5 to 11.8 by axis. Of two sites it is on the one that is lowest at a charge of +2, by 0.25 eV in PBEsol. Its other charges were started only there, and on another site its levels may differ.", "Each charge's spin was chosen at a k-point that splits degenerate levels, and in PBEsol unless another came close there, so a higher one may be the true one.", "The remaining notes are on the crystal's structure and ground state.", "The gap in r²SCAN is typically 20 to 30% too narrow, by our tests."], "caution": "Some of these results are doubtful; see the notes after them.", "values": {"stable_charges": null, "transition_levels": null, "formation_energy_with_fermi_level_at_valence_band_top_eV": null, "formation_energy_with_fermi_level_in_mid_gap_eV": null}, "structure": {"cell": {"a": 9.617, "c": 26.03}, "sites": [["Ba", "6b", 0, 0, 0], ["Ba", "12c", 0, 0, 0.1633], ["Ru", "18e", 0.355, 0, 0.25], ["O", "18e", 0.1723, 0, 0.25], ["O", "36f", 0.0036, 0.4444, 0.3092], ["O", "36f", 0.0843, 0.2016, 0.9173]], "relaxed_in": "r²SCAN", "starting_structure": "a calculated one from the Materials Project"}, "ground_state": {"method": "r²SCAN", "program": "our DFT code", "energy_above_hull_meV_per_atom": 126, "magnetic_order": "none"}, "notes_on_the_results": {"notes": ["The band edges are HSE06's, by our DFT code, 2.1 eV apart. Aligned by the mean electrostatic potential, HSE06's valence-band top lies 0.71 eV below r²SCAN's, and its conduction-band bottom 0.21 eV above r²SCAN's, whose gap is 1.17 eV with the supercell's settings. Unless it is said below, a deep level stays put while those edges move, so its depth changes by that edge's shift.", "The defect's levels aren't settled, since at a charge of +2 a run didn't finish or didn't settle.", "The study goes on without counting those runs of the defect, so none of the numbers below is settled. That leaves no calculated state at a charge of +2, though one there may be stable. It may lie far lower, so any formation energy below may be far too high, and any charge beyond those that were calculated is a guess. As the Fermi level rises through the gap, the defect's charge goes from +1 to 0. (+1/0) lies 2.00 eV above the valence-band top and 0.09 eV below the conduction-band bottom. At a charge of 0 the electron has a wide orbital made of the band's own states, so that electron's energy is counted from the conduction-band bottom, and moves with it from r²SCAN to HSE06.", "At a charge of +1, with one unpaired electron and 53% of the atoms' spin on one Ru, its nearest Ru (at first 1.80 Å away) moves about 0.3 Å outwards. At a charge of 0, with two unpaired electrons and 31% of the atoms' spin on one Ru, its nearest Ru (at first 1.80 Å away) moves about 0.3 Å outwards.", "Formation energy, not settled: −1.32 eV with the Fermi level in mid-gap (−2.36 eV at the valence-band top and −0.36 eV at the conduction-band bottom), with a chemical potential, counted from the element at 0 K, of 0.00 eV for O. By these energies the crystal can't form from O₂ at 1000 K and 1 bar (−1.10 eV for O), so, of the growths that its competing phases allow, the one that needs the least of that gas is taken, whether or not it is the best. Where the energy is below zero, the defect would form until it had moved the Fermi level. These energies put the crystal 121 meV per atom above its competing phases of other formulas, so it is taken as level with them, which narrows the chemical potentials' range or fixes them.", "It didn't settle on every site, so a lower one may have been missed. The spin isn't settled, since with no unpaired electrons the charge of 0 lies only about 0.07 eV higher than with two. This method has missed carriers that trap themselves on low-spin Co in its oxides, so it may miss one on Ru here, and a level near a band edge may in truth be deeper."]}, "run_times": {"this_property": ["Our DFT code, r²SCAN single point (42 atoms, 16 k-points): 17 s on 4 vCPUs (AMD EPYC).", "Our DFT code, HSE06 single point with band energies (42 atoms, 25 k-points, bands at 2 k-points): 3.2 min on 32 vCPUs (Intel Xeon).", "Our DFT code, r²SCAN single point with band energies (42 atoms, 3×3×3 k-mesh, bands at 4 k-points): 17 s on 16 vCPUs (Intel Xeon).", "Our DFT code, r²SCAN DFPT Γ-point phonons, permittivity and Born charges with their ground state (42 atoms, 50 k-points, further k-points of its own for the field's response): 4.5 min on 16 vCPUs (AMD EPYC).", "pydefect, finite-size charge corrections, 9 runs: 1 to 4 s each on 4 vCPUs, summing to 21 s.", "Its runs, timed or not, include those on the perfect crystal, and any on an element, but not those behind its hull of competing phases."]}}